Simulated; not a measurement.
{"formula": "Sc4Ir2Cu3", "space_group": "P-3m1", "property": "Mössbauer parameters", "of": {"nucleus": "193Ir"}, "method": {"name": "r²SCAN", "program": "dft", "known_error": "These runs use's own PAW data, which differ from the ground state's."}, "notes": ["Spin–orbit coupling is left out, which can move the gradients at and beside Ir. In our tests it moved some heavy elements' by next to nothing, and Bi's in Bi₂Se₃ by over half."], "values": {"sites": {"Ir": {"isomer_shift_mm_per_s": 2.33, "quadrupole_splitting_mm_per_s": -3.21, "Vzz_1e21_V_per_m2": -20.8, "asymmetry": 0, "Vzz_axis": "along c (along its bonds to Cu and Sc)"}}}, "structure": {"cell": {"a": 4.424, "c": 8.687}, "sites": [["Sc", "2c", 0, 0, 0.3275], ["Sc", "2d", "1/3", "2/3", 0.1108], ["Ir", "2d", "1/3", "2/3", 0.7843], ["Cu", "1a", 0, 0, 0], ["Cu", "2d", "1/3", "2/3", 0.4768]], "relaxed_in": "r²SCAN", "starting_structure": "a calculated one from the Alexandria database"}, "ground_state": {"method": "r²SCAN", "program": "dft", "energy_above_hull_meV_per_atom": 94, "magnetic_order": "none"}, "notes_on_the_results": {"notes": ["The parameters are for atoms at rest. Velocities are for the γ ray of 73 keV. The splitting has the sign of eQVzz, for the ground level's tabulated quadrupole moment Q of +751 mb (Stone, IAEA, INDC(NDS)-0833, 2021).", "By Löwdin's projections in the DFT code, Ir's d orbitals hold 8.19 electrons, and dxy + dx²−y² − (dxz + dyz)/2 − dz² is 0.00, with z along the axis of Vzz. These counts move charge from anions to cations, so they compare only between sites with like neighbours, and to about 0.03 electron. A positive imbalance makes Vzz more positive, but uneven p orbitals, which aren't counted, often outweigh it.", "The isomer shift is against Ir metal, from the density at the nucleus by a straight line that is fitted to the measured shifts of 7 sites. So few sites make the known error itself unsure, and five of them are complex ions, which we calculated in salts of our own choice."]}, "run_times": {"this_property": ["r²SCAN single point with electric field gradients (9 atoms, 3,087 k-points): 1.8 min on 4 vCPUs (Intel Xeon).", "r²SCAN single point with electric field gradients on a coarser k-mesh as a check (9 atoms, 1,800 k-points): 2.2 min on 4 vCPUs (Intel Xeon).", "r²SCAN single point (9 atoms, 726 k-points): 56 s on 4 vCPUs (Intel Xeon).", "Together these used 20 vCPU-minutes."]}}